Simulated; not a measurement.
{"formula": "ScZn11", "space_group": "I4_1/amd", "property": "relaxed structure and formation energy", "method": {"name": "r²SCAN", "program": "dft", "known_error": "On alloys and other crystals with few anions or none in our tests, it missed measured formation enthalpies by 0.05 eV per atom and volumes by 1.5% on average. Its competing phases and elements may have used any of our builds. Put on one zero, their energies agreed within 0.13 meV per atom in nine of ten, but about one magnetic run in fifty ended in another state."}, "notes": ["A learned potential took the relaxation's first steps, and DFT finished it. No distortion of lower symmetry was looked for, except any that an order of spins or orbitals brings, so the crystal may be unstable against one.", "The hull is built from a list of measured and predicted phases of these elements, in the same method. Most of those were relaxed by a learned potential and then loosely by DFT, which in a few left the potential's cell as it was.", "In our tests the cohesive energies of 22 transition metals missed by 0.4 eV per atom on average, and a compound carries its elements' errors in proportion.", "The states at the Fermi level are averaged over about 0.1 eV.", "A label such as Zn1 counts that element's sites, in the structure's order.", "The formation energy is relative to hcp Sc (ferromagnetic in r²SCAN, unlike the real metal; the moments lower that metal by about 40 meV per Sc atom) and hcp Zn.", "Our list of phases has no other structure of this formula, so none was compared."], "structure": {"origin_choice": 2, "cell": {"a": 10.359, "c": 6.649}, "sites": [["Sc", "4a", 0, 0.75, 0.125], ["Zn", "4b", 0, 0.25, 0.375], ["Zn", "8d", 0, 0, 0.5], ["Zn", "32i", 0.1209, 0.0462, 0.1746]], "relaxed_in": "r²SCAN", "before_relaxation": {"source": "a calculated one from the Alexandria database", "space_group": "I4_1/amd", "origin_choice": 2, "cell": {"a": 10.496, "c": 6.781}, "sites": [["Sc", "4a", 0, 0.75, 0.125], ["Zn", "4b", 0, 0.25, 0.375], ["Zn", "8d", 0, 0, 0.5], ["Zn", "32i", 0.1207, 0.0463, 0.1733]]}}, "values": {"formation_energy_eV_per_atom": -0.154, "energy_above_hull_meV_per_atom": 21, "cohesive_energy_eV_per_atom": 1.84, "band_gap_eV": 0.0, "states_at_fermi_level_per_eV_per_atom": 0.22, "unenhanced_sommerfeld_coefficient_mJ_per_K2_per_mol_of_atoms": 0.52, "density_g_per_cm3": 7.11, "volume_Å3_per_atom": 14.87, "magnetic_order": "none", "dimensions_of_bonding": 3, "is_polar": false, "nearest_neighbours_Å": {"Zn–Zn": 2.5, "Sc–Zn": 3.16}, "neighbours": {"Sc": "22 Zn at 3.16 to 3.60 Å", "Zn1": "12 Zn (4 at 2.72 and 8 at 2.79 Å) and 2 Sc at 3.32 Å", "Zn2": "10 Zn (8 at 2.55 and 2 at 2.72 Å) and 2 Sc at 3.60 Å", "Zn3": "10 Zn at 2.50 to 2.93 Å and 2 Sc at 3.16 and 3.33 Å"}, "lowest_mixture_of_other_formulas": [{"formula": "ScZn12", "space_group": "I4/mmm", "share_of_atoms": 0.774, "formation_energy_eV_per_atom": -0.163, "structure_is_from": "the Materials Project"}, {"formula": "Sc2Zn17", "space_group": "R-3m", "share_of_atoms": 0.226, "formation_energy_eV_per_atom": -0.212, "structure_is_by_analogy": true}], "energy_above_that_mixture_meV_per_atom": 21}, "notes_on_the_results": {"notes": ["The relaxed crystal is itself among the listed phases, one from Alexandria.", "No lower state came from starting with parallel or opposed spins."]}, "run_times": {"relaxation_and_ground_state": ["The learned potential PET-MAD, first guess at the structure, which DFT may not use (24 atoms): 18 s on 4 vCPUs (AMD EPYC).", "r²SCAN single point, 2 runs (24 atoms): 28 s (32 k-points, spin-polarised) and 32 s (96 k-points, light settings) on 4 vCPUs (Intel Xeon).", "r²SCAN single point, 9 runs: from 15 s (24 atoms, 96 k-points, spin-polarised, light settings) to 80 s (48 atoms, 108 k-points, spin-polarised, light settings) on 16 vCPUs (Intel Xeon), summing to 4.9 min.", "r²SCAN relaxation (24 atoms, 108 k-points, 5 steps): 22 s on 16 vCPUs (Intel Xeon).", "r²SCAN single point with band energies (24 atoms, 160 k-points, bands at 81 k-points): 34 s on 16 vCPUs (Intel Xeon).", "Together these used 99 vCPU-minutes."]}}